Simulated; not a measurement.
{"formula": "Zn2Mn3O8", "space_group": "P6_3mc", "property": "dielectric response", "method": {"name": "r²SCAN+U (U = 1.7 eV on Mn) finite displacements for the vibrations and the Born charges, by forces and Berry phases, and HSE06 perturbation theory for the electronic permittivity, at 0 K, in its magnetic order", "program": "dft", "known_error": "In our tests of this method on magnetic insulators in which HSE06 gave a value, most of them with a U, the electronic permittivity was typically 5% from the measured one (12 crystals, whose mean errors reached 10%), and the static one typically 7% (15, many measured at room temperature, whose mean errors reached 21%)."}, "notes": ["Perturbation theory here doesn't take r²SCAN with spin, so the electronic permittivity is HSE06's, on the same structure.", "The indices and the reflectance, at normal incidence, hold well below the gap and above the vibrations, and the polarisability is by Clausius and Mossotti's relation. A single permittivity is a mean over directions, and the single index and the reflectance follow from the mean electronic permittivity. The principal indices are listed lowest first, and the birefringence is their spread.", "Tensors have x along a and y in the plane of a and b, and a Born tensor is that of the atom at its site's listed position, with a row for each direction of the field. An element's sites are numbered in the structure's order.", "The listed frequencies are harmonic, at Γ and transverse, with each degenerate set given once. Stability away from Γ wasn't calculated.", "The static permittivity is for a cell that keeps its shape, so it leaves out any part from a piezoelectric strain.", "The remaining notes are on the crystal's structure and ground state.", "In our tests on oxides, the gap in r²SCAN with a U missed measured ones by 0.5 eV on average, and was about as often too wide as too narrow.", "r²SCAN+U can choose the wrong magnetic order, or give one to a crystal that really has none."], "caution": "The crystal's structure or ground state is in some doubt; see the notes after the results.", "values": {"static_permittivity": 13.8, "electronic_permittivity": 5.74, "ionic_permittivity": 8.06, "refractive_index": 2.4, "principal_refractive_indices": [2.049, 2.552, 2.552], "birefringence": 0.503, "reflectance_below_the_gap": 0.169, "electronic_polarisability_Å3_per_formula_unit": 19.4, "static_permittivity_tensor": [[16.1, 0, 0], [0, 16.1, 0], [0, 0, 9.26]], "electronic_permittivity_tensor": [[6.51, 0, 0], [0, 6.51, 0], [0, 0, 4.2]], "born_charges_e": [{"site": "Zn1", "mean": 2.29, "tensor": [[2.2, 0, 0], [0, 2.2, 0], [0, 0, 2.45]]}, {"site": "Zn2", "mean": 2.66, "tensor": [[2.27, 0, 0], [0, 2.27, 0], [0, 0, 3.43]]}, {"site": "Mn", "mean": 4.03, "tensor": [[5.57, -0.8, -1.11], [-0.8, 4.65, 0.64], [-0.57, 0.33, 1.86]]}, {"site": "O1", "mean": -1.79, "tensor": [[-2.38, 0, 0], [0, -2.38, 0], [0, 0, -0.62]]}, {"site": "O2", "mean": -2.33, "tensor": [[-2.65, 0, 0], [0, -2.65, 0], [0, 0, -1.7]]}, {"site": "O3", "mean": -2.06, "tensor": [[-2.01, -0.74, -0.62], [-0.74, -2.86, 0.36], [-0.49, 0.28, -1.32]]}, {"site": "O4", "mean": -2.24, "tensor": [[-2.11, -0.67, 0.39], [-0.67, -2.88, -0.23], [0.34, -0.2, -1.73]]}], "infrared_active_frequencies_cm-1": [162, 176, 182, 209, 237, 288, 374, 386, 403, 451, 462, 477, 513, 513, 550, 559, 622, 631, 641, 676, 711], "permittivity_that_each_adds": [0.04, 0.09, 0.16, 1.18, 0.04, 0.08, 0.05, 0.0, 1.57, 3.28, 0.1, 0.69, 0.0, 0.11, 0.03, 0.17, 0.08, 0.19, 0.04, 0.13, 0.0], "other_optical_frequencies_cm-1": [79, 140, 142, 187, 193, 214, 218, 220, 238, 292, 380, 385, 402, 412, 422, 451, 469, 481, 487, 491, 511, 524, 559, 570, 626, 631, 651, 700, 727], "highest_polar_longitudinal_frequency_cm-1": 730}, "structure": {"cell": {"a": 5.756, "c": 9.234}, "sites": [["Zn", "2b", "1/3", "2/3", 0], ["Zn", "2b", "1/3", "2/3", 0.3861], ["Mn", "6c", 0.1636, 0.8364, 0.6742], ["O", "2a", 0, 0, 0.0688], ["O", "2b", "1/3", "2/3", 0.7821], ["O", "6c", 0.158, 0.842, 0.2768], ["O", "6c", 0.482, 0.518, 0.5561]], "relaxed_in": "r²SCAN+U (U = 1.7 eV on Mn)", "starting_structure": "a calculated one from the Materials Project"}, "ground_state": {"method": "r²SCAN+U", "program": "dft", "energy_above_hull_meV_per_atom": 14, "magnetic_order": "ferromagnetic"}, "notes_on_the_results": {"notes": ["Of the 8.06 that the ions add to the mean permittivity, 3.28 comes from the vibration at 451 cm⁻¹ (kinetic energy 79% O and 21% Mn), 1.57 from that at 403 cm⁻¹ (49% Mn and 43% O) and 1.18 from that at 209 cm⁻¹ (70% Zn, 20% O and 10% Mn). The lowest vibration that adds 0.1 or more is at 182 cm⁻¹ (58% Zn, 28% Mn and 14% O), and adds 0.16. The polar vibrations' mean frequency, weighted by what each adds and taken over inverse squares, is 343 cm⁻¹.", "The lowest optical vibration's kinetic energy is 48% Mn, 31% O and 21% Zn, and the highest one's 81% O and 18% Mn.", "For comparison, the crystal was relaxed again and calculated wholly in PBEsol, with a U of 3.9 eV on Mn. Its volume there is 0.1% larger. Its gap on the k-mesh is then 0.99 eV. That gives a mean electronic permittivity of 7.41 and a static one of 14.8, with the lowest vibration at 78 cm⁻¹. That relaxation, and any run in PBEsol with phonons or Berry phases, count in this record's times, but not in its values.", "The remaining notes are on the crystal's structure and ground state.", "The crystal lies 14 meV per atom above another structure of this formula, one built by analogy with a form of Co₂Mn₃O₈, in space group Pmn2_1."]}, "run_times": {"this_property": ["r²SCAN+U finite-difference Γ-point phonons with their ground state (26 atoms, 75 k-points, spin-polarised): 7.3 min on 16 vCPUs (Intel Xeon).", "r²SCAN+U single point with Berry-phase polarisation (26 atoms, 100 k-points, spin-polarised): 54 s on 4 vCPUs (Intel Xeon).", "r²SCAN+U single point with Berry-phase polarisation, 20 runs (26 atoms, 100 k-points, spin-polarised): 16 to 65 s each on 16 vCPUs, summing to 11 min.", "HSE06 single point (26 atoms, 18 k-points, spin-polarised): 24 s on 16 vCPUs (AMD EPYC).", "HSE06 DFPT permittivity and Born charges with their ground state (26 atoms, 18 k-points, further k-points of its own for the field's response, spin-polarised): 6.3 min on 32 vCPUs (Intel Xeon).", "PBEsol+U single point, 2 runs (26 atoms, spin-polarised): 18 s (48 k-points) and 56 s (196 k-points) on 4 vCPUs (AMD EPYC).", "PBEsol+U relaxation (26 atoms, 100 k-points, spin-polarised, 6 steps): 21 s on 16 vCPUs (AMD EPYC).", "PBEsol+U single point with band energies, 2 runs (26 atoms, 196 k-points, spin-polarised): 21 s (bands at 19 k-points) and 34 s (bands at 61 k-points) on 16 vCPUs (AMD EPYC).", "PBEsol+U DFPT Γ-point phonons, permittivity and Born charges with their ground state (26 atoms, 108 k-points, further k-points of its own for the field's response, spin-polarised): 5.1 min on 16 vCPUs (Intel Xeon).", "Together these used 10 vCPU-hours."]}}